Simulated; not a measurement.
{"formula": "Ca2MgPtO6", "space_group": "C2/m", "property": "plasma frequency and Fermi velocity", "method": {"name": "r²SCAN", "program": "The DFT code and BoltzTraP2 26.3.1", "known_error": "In our tests on 28 metals, its plasma frequencies missed the measured ones by 13% in the median and were mostly too high, most of all in the magnets Fe and FeSn, at 1.7 and 2.6 times the measured."}, "notes": ["BoltzTraP2 interpolated the bands from 1305 irreducible k-points. The sums over the Fermi surface are at 300 K, without spin–orbit coupling. The plasma frequency is Drude's, unscreened. All electrons are taken to have one mean free path λ, which isn't calculated. Correlations that make electrons heavier are left out.", "These are the figures of the magnetic order that is given, and can change much with that order.", "The remaining notes are on the crystal's structure and ground state.", "Without a U, r²SCAN can turn an insulating oxide or halide with moments into a metal.", "The magnetic orders were compared without spin–orbit coupling, which is strong on Pt, and can change which is lowest.", "r²SCAN can give a metal moments that are too large, or that the real one lacks, and can choose the wrong order."], "caution": "The crystal's structure or ground state is in some doubt; see the notes after the results.", "values": {"plasma_frequency_eV": 1.76, "rms_fermi_velocity_1e5_m_per_s": 2.02, "resistivity_times_mean_free_path_1e-16_ohm_m2": 34.4, "lowest_plasma_frequency_eV": 1.58, "highest_plasma_frequency_eV": 1.91, "resistivity_times_mean_free_path_along_best_axis_1e-16_ohm_m2": 30.8, "resistivity_times_mean_free_path_along_worst_axis_1e-16_ohm_m2": 42.0, "spin_polarisation_of_current_percent": -98}, "structure": {"cell": {"a": 9.417, "b": 5.463, "c": 5.516, "beta": 125.28}, "sites": [["Ca", "4i", 0.2494, 0, 0.7326], ["Mg", "2a", 0, 0, 0], ["Pt", "2d", 0, 0.5, 0.5], ["O", "4i", 0.258, 0, 0.1605], ["O", "8j", 0.0541, 0.2531, 0.3113]], "relaxed_in": "r²SCAN", "starting_structure": "a calculated one from the Alexandria database"}, "ground_state": {"method": "r²SCAN", "program": "dft", "energy_above_hull_meV_per_atom": 73, "magnetic_order": "ferromagnetic"}, "notes_on_the_results": {"notes": ["The plasma frequency is 1.91 eV along b, 1.77 at 3° from the normal to the ab plane and 1.58 at 3° from a, with a root mean square of 1.76.", "The resistivity times λ is 30.8 × 10⁻¹⁶ Ω m² along b, 32.4 normal to the ab plane and 42.0 along a, with a harmonic mean of 34.4.", "The mean plasma frequency is 0.19 eV for the majority spin and 1.75 eV for the minority spin, which add in squares. In these sums the two spins have 0.02 and 0.32 states per eV and atom, with root-mean-square velocities of 0.96 and 2.06 × 10⁵ m/s. With one relaxation time, the current's spin polarisation is 98%, in favour of the minority spin.", "The remaining notes are on the crystal's structure and ground state.", "The crystal's relaxation began in space group R-3 with 10 atoms in the primitive cell, and didn't keep that symmetry.", "By the formula's charges, its Pt has four 5d electrons, and in an octahedron spin–orbit coupling usually leaves such an ion with no moment (J = 0). So the real crystal may well have no moments on Pt, and no order of them. In our tests K₂OsBr₆ and Ba₂YIrO₆ kept their moments even with the coupling, though both are really non-magnetic (Warzanowski et al., doi:10.1103/PhysRevB.108.125120, 2023; and Hammerath et al., arXiv:1707.06027, 2017).", "Spin–orbit coupling takes the ground state's largest spin moment from 0.58 to 0.36 μB."]}, "run_times": {"this_property": ["r²SCAN single point with band energies, 6 runs (10 atoms, 9×9×9 k-mesh, spin-polarised): from 13 s (bands at 172 k-points) to 34 s (bands at 653 k-points) on 16 vCPUs, summing to 2.3 min.", "BoltzTraP2, band interpolation and Boltzmann transport, 3 runs (10 atoms, 5 bands): from 5 s (172 irreducible k-points) to 9 s (1,305 irreducible k-points) on 4 vCPUs (AMD EPYC), summing to 19 s.", "Together these used 38 vCPU-minutes."]}}